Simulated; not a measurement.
{"formula": "CaHfO3", "space_group": "I4/mcm", "property": "band gap", "method": {"name": "HSE06, without phonons or spin–orbit coupling, but for the values that name the coupling", "program": "dft", "known_error": "In our tests on crystals other than halides to which it gave 4 to 6 eV, HSE06 missed 14 measured band gaps by 0.4 eV on average, nearly always too narrow, and 28 edges of absorption by as much, either way."}, "notes": ["The change that spin–orbit coupling makes to the gap is from HSE06 made self-consistent with it."], "caution": "The crystal's structure or ground state is in some doubt; see the notes after the results.", "values": {"band_gap_eV": 5.82, "gap_type": "direct", "valence_top_at": "Γ", "conduction_bottom_at": "Γ", "least_direct_gap_eV": 5.82, "band_gap_with_spin_orbit_eV": 5.69, "least_direct_gap_with_spin_orbit_eV": 5.69}, "structure": {"cell": {"a": 5.623, "c": 8.185}, "sites": [["Ca", "4b", 0, 0.5, 0.25], ["Hf", "4c", 0, 0, 0], ["O", "4a", 0, 0, 0.25], ["O", "8h", 0.1758, 0.6758, 0]], "relaxed_in": "r²SCAN", "starting_structure": "a calculated one from the Open Quantum Materials Database"}, "ground_state": {"method": "r²SCAN", "program": "dft", "energy_above_hull_meV_per_atom": 64, "band_gap_eV": 4.72, "band_gap_with_spin_orbit_eV": 4.6, "magnetic_order": "none"}, "notes_on_the_results": {"notes": ["The remaining notes are on the crystal's structure and ground state.", "The crystal lies 64 meV per atom above another structure of this formula, one from the Materials Project in space group Pnma."]}, "run_times": {"this_property": ["HSE06 single point with band energies, 2 runs (10 atoms): 6 s (3×3×3 k-mesh, bands at 1 k-point) and 13 s (75 k-points, bands at 5 k-points) on 16 vCPUs (AMD EPYC).", "HSE06+SOC single point with band energies (10 atoms, 3×3×3 k-mesh, bands at 1 k-point): 29 s on 16 vCPUs (AMD EPYC).", "Together these used 13 vCPU-minutes."]}}